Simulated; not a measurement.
{"formula": "MgAg3", "space_group": "I4/mmm", "property": "electric field gradients and quadrupole couplings", "method": {"name": "r²SCAN", "program": "dft", "known_error": "In our tests on 74 crystals, 83 quadrupole couplings of various elements lay typically 10% from the measured ones, and within 25% four times in five, though small ones can be far off."}, "notes": ["The gradients are for atoms at rest. Vzz is the tensor's principal value of largest size. A coupling is the size of eQVzz/h, for the isotope's tabulated quadrupole moment Q (Stone, IAEA, INDC(NDS)-0833, 2021). A site's number counts its element's sites in the structure's order."], "caution": "Some of these results are doubtful; see the notes after them.", "values": {"sites": {"Mg": {"Vzz_1e21_V_per_m2": 0.16, "asymmetry": 0.0, "Vzz_axis": "along c", "isotope": "25Mg", "quadrupole_coupling_size_MHz": 0.768, "highest_NQR_line_MHz": 0.23}, "Ag1": {"Vzz_1e21_V_per_m2": -3.75, "asymmetry": 0.18}, "Ag2": {"Vzz_1e21_V_per_m2": 1.25, "asymmetry": 0.0}, "Ag3": {"Vzz_1e21_V_per_m2": -3.55, "asymmetry": 0.0}}}, "structure": {"cell": {"a": 4.127, "c": 16.363}, "sites": [["Mg", "4e", 0, 0, 0.1265], ["Ag", "4c", 0, 0.5, 0], ["Ag", "4d", 0, 0.5, 0.25], ["Ag", "4e", 0, 0, 0.3761]], "relaxed_in": "r²SCAN", "starting_structure": "a calculated one from the Alexandria database"}, "ground_state": {"method": "r²SCAN", "program": "dft", "energy_above_hull_meV_per_atom": 0, "magnetic_order": "none"}, "notes_on_the_results": {"notes": ["At Mg, a coarser mesh of k-points changes the gradient by 8%.", "At Ag1, Ag2 and Ag3, a coarser mesh of k-points may change the gradient by up to a quarter, or by 0.04 × 10²¹ V/m² where it is small."]}, "run_times": {"this_property": ["r²SCAN single point with electric field gradients (8 atoms, 3,087 k-points): 11 s on 16 vCPUs (AMD EPYC).", "r²SCAN single point with electric field gradients (8 atoms, 1,600 k-points): 23 s on 4 vCPUs (Intel Xeon).", "Together these used 4.5 vCPU-minutes."]}}